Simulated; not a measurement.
{"conductor": "NiAl (CsCl type)", "boundary": "Σ3 (112)[1-10] symmetric tilt boundary", "disorientation_deg": 60.0, "guest": "H as an interstitial", "series": ["The resistance that guests add to the Σ3 (112)[1-10] symmetric tilt boundary of NiAl (CsCl type)", "The resistance that H adds to conductors' grain boundaries"], "method": "Landauer transmission at zero bias between two semi-infinite perfect crystals, from plane-wave PAW DFT in our DFT code, in r²SCAN, PBEsol and LAK (the meta-GGA of Lebeda, Aschebrock and Kümmel), all on one structure. The junction's potential comes from a slab of 87 atoms, with about 15 Å or more of each crystal, k-points that span 38 Å or more, a Gaussian smearing of 0.1 eV and no search for lower electronic states. The program then solved that slab again with Fermi–Dirac occupations at 300 K, on k-points that it chose for an error of 1% in the resistance (384 inequivalent ones in r²SCAN, where the table of runs counts the first run's). Each crystal's potential comes from a bulk run of its own. The plane waves fade out smoothly around 510 eV in r²SCAN, 480 eV in PBEsol and 570 eV in LAK. The conductance per area, G, is averaged over the electrons' energies at 300 K, with the atoms at rest, and is summed over 1,586 inequivalent k-points in r²SCAN, which the program refined. With G₁ and G₂ the perfect crystals' ballistic conductances, the specific resistance is 1/G − (1/G₁ + 1/G₂)/2, a formula that takes the arriving electrons' directions to be randomised. 1 fΩ m² is 10⁻¹⁵ Ω m². Those sizes and methods are of the cell with 4.98 guests per nm². The clean boundary has the same cutoffs, in its own repeat.", "structure_found_by": "The clean boundary is flat, ordered and at 0 K. 1,011 trials on interatomic potentials, ranked by the learned potential PET-MAD, proposed its forms, at the crystal's own composition. r²SCAN relaxed the best in a periodic bicrystal, whose boundaries are about 13 Å apart, and this is the lowest that ended soundly, or the simplest that ties with it. It was then set between two perfect crystals at r²SCAN's lattice, which were held at the offset of that bicrystal's grains, and r²SCAN relaxed the 20 Å between them again, in a slab with about 7 Å or more of each. At 1.24 guests per nm², a learned potential proposed the guest's sites, r²SCAN relaxed 6 of them, and the lowest sound one was taken. Each denser cell starts from that site in a smaller repeat, with no new search, so it needn't be the lowest form at its coverage, and whether it would form wasn't calculated. Every cell was relaxed as a bicrystal with guests at one of its two boundaries, whose grains could part and slide, and then between perfect crystals as the clean one was. The guests are an ordered array, and not a random one. The dilute guest had no moment over 0.1 μB, so no cell has spin.", "tests": "On 15 ordered grain boundaries in 11 conductors, 25 Å of each crystal in the slab changed the resistance by at most 0.5%. Relaxing a region about 10 Å thicker around each of those boundaries changed its resistance by at most 2%. As a second code, SIESTA with TBtrans repeated 200 of our smaller ordered boundaries in PBEsol, on the same structures and by the same formula. Of those, 95 had a guest, and 183 were drawn at random. It gave no result on 2 more. Our DFT code's whole resistance differed from SIESTA's by a median 1.3%, and by at most 20%. In seven null tests, in which the guest was the host's own atom in a shaken supercell, the resistance came within 1.5% of the clean boundary's, and our margin for a real change is twice that. Without the refined run, what the guests add in the main method moved by a median 0.2% of the clean boundary's resistance, and by at most 3%, in 51 cells of 19 cases. A null test at copper's coherent twin was then 3.6% off, so without that run the margin is 7% at a boundary that reflects under a tenth.", "lab_check": "We found no usable measurement of what a known amount of an impurity adds to a boundary's resistance. On elemental metals' clean boundaries this method missed its lab check, as in earlier studies, since real polycrystals resisted up to several times as much.", "the_dilute_site": {"about": "In r²SCAN, PBEsol and RPBE, on r²SCAN's structures, scaled to each method's lattice, at a fixed length and at 0 K. A negative energy favours the boundary over the guest's lowest such site in the bulk. In 20 tests, twice the area moved such an energy by about 0.04 eV on average (3 to 6% of the mean size), and by 0.2 eV at most. The lab check above isn't of these energies.", "sort": "an added atom", "distance_from_the_boundary's_plane_A": 0.0, "segregation_energy_eV": {"r²SCAN": -0.36, "PBEsol": -0.33, "RPBE": -0.33}}, "by_coverage": [{"guests_per_nm2": 1.24, "guests'_spacing_along_their_rows_and_between_those_A": [9.5, 8.5], "results": {"r²SCAN": {"specific_resistance_fOhm_m2": 0.3, "conductance_per_fOhm_m2": 0.7972, "perfect_crystal's_ballistic_conductance_per_fOhm_m2": 1.05, "percent_of_channels_reflected": 23.9, "program's_estimate_of_the_k_sum's_error_in_the_conductance_percent": 0.6}, "PBEsol": {"specific_resistance_fOhm_m2": 0.29, "conductance_per_fOhm_m2": 0.8055, "perfect_crystal's_ballistic_conductance_per_fOhm_m2": 1.05, "percent_of_channels_reflected": 23.4, "program's_estimate_of_the_k_sum's_error_in_the_conductance_percent": 0.7}, "LAK": {"specific_resistance_fOhm_m2": 0.314, "conductance_per_fOhm_m2": 0.7874, "perfect_crystal's_ballistic_conductance_per_fOhm_m2": 1.05, "percent_of_channels_reflected": 24.7, "program's_estimate_of_the_k_sum's_error_in_the_conductance_percent": 0.7}}, "clean_boundary's_specific_resistance_fOhm_m2": {"r²SCAN": 0.29, "PBEsol": 0.28, "LAK": 0.305}, "added_resistance_fOhm_m2": {"r²SCAN": 0.01, "PBEsol": 0.01, "LAK": 0.009}, "added_as_percent_of_the_clean": {"r²SCAN": 3, "PBEsol": 4, "LAK": 3}, "agreement": "The change is within our margin of 3% in some of the methods.", "in_r²SCAN": {"guest's_neighbours_within_1.25_times_its_shortest_bonds_A": {"Ni": [1.57, 1.57]}, "widening_over_the_clean_boundary_A": 0.01, "grains'_slide_from_the_start_A": 0.0, "largest_change_in_a_distance_under_3.5_A_from_the_start_A": 0.01, "guest's_Bader_charge_e": "left out, as the program doubted its basins"}}, {"guests_per_nm2": 2.49, "guests'_spacing_along_their_rows_and_between_those_A": [6.4, 6.3], "results": {"r²SCAN": {"specific_resistance_fOhm_m2": 0.314, "conductance_per_fOhm_m2": 0.7877, "perfect_crystal's_ballistic_conductance_per_fOhm_m2": 1.05, "percent_of_channels_reflected": 24.7, "program's_estimate_of_the_k_sum's_error_in_the_conductance_percent": 0.6}, "PBEsol": {"specific_resistance_fOhm_m2": 0.304, "conductance_per_fOhm_m2": 0.7956, "perfect_crystal's_ballistic_conductance_per_fOhm_m2": 1.05, "percent_of_channels_reflected": 24.2, "program's_estimate_of_the_k_sum's_error_in_the_conductance_percent": 0.5}, "LAK": {"specific_resistance_fOhm_m2": 0.327, "conductance_per_fOhm_m2": 0.7789, "perfect_crystal's_ballistic_conductance_per_fOhm_m2": 1.04, "percent_of_channels_reflected": 25.4, "program's_estimate_of_the_k_sum's_error_in_the_conductance_percent": 0.5}}, "clean_boundary's_specific_resistance_fOhm_m2": {"r²SCAN": 0.29, "PBEsol": 0.28, "LAK": 0.305}, "added_resistance_fOhm_m2": {"r²SCAN": 0.024, "PBEsol": 0.024, "LAK": 0.021}, "added_as_percent_of_the_clean": {"r²SCAN": 8, "PBEsol": 9, "LAK": 7}, "agreement": "All 3 methods with a value have it raise the resistance, by 7% to 9%.", "in_r²SCAN": {"guest's_neighbours_within_1.25_times_its_shortest_bonds_A": {"Ni": [1.57, 1.57]}, "widening_over_the_clean_boundary_A": 0.04, "grains'_slide_from_the_start_A": 0.0, "largest_change_in_a_distance_under_3.5_A_from_the_start_A": 0.11, "guest's_Bader_charge_e": "left out, as the program doubted its basins"}}, {"guests_per_nm2": 4.98, "guests'_spacing_along_their_rows_and_between_those_A": [4.0, 5.0], "results": {"r²SCAN": {"specific_resistance_fOhm_m2": 0.352, "conductance_per_fOhm_m2": 0.7646, "perfect_crystal's_ballistic_conductance_per_fOhm_m2": 1.05, "percent_of_channels_reflected": 26.9, "program's_estimate_of_the_k_sum's_error_in_the_conductance_percent": 0.5}, "PBEsol": {"specific_resistance_fOhm_m2": 0.343, "conductance_per_fOhm_m2": 0.7716, "perfect_crystal's_ballistic_conductance_per_fOhm_m2": 1.05, "percent_of_channels_reflected": 26.5, "program's_estimate_of_the_k_sum's_error_in_the_conductance_percent": 0.4}, "LAK": {"specific_resistance_fOhm_m2": 0.363, "conductance_per_fOhm_m2": 0.7579, "perfect_crystal's_ballistic_conductance_per_fOhm_m2": 1.05, "percent_of_channels_reflected": 27.5, "program's_estimate_of_the_k_sum's_error_in_the_conductance_percent": 0.5}}, "clean_boundary's_specific_resistance_fOhm_m2": {"r²SCAN": 0.29, "PBEsol": 0.28, "LAK": 0.305}, "added_resistance_fOhm_m2": {"r²SCAN": 0.062, "PBEsol": 0.063, "LAK": 0.057}, "added_as_percent_of_the_clean": {"r²SCAN": 21, "PBEsol": 23, "LAK": 19}, "agreement": "All 3 methods with a value have it raise the resistance, by 19% to 23%.", "in_r²SCAN": {"guest's_neighbours_within_1.25_times_its_shortest_bonds_A": {"Ni": [1.58, 1.58]}, "widening_over_the_clean_boundary_A": 0.06, "grains'_slide_from_the_start_A": 0.01, "largest_change_in_a_distance_under_3.5_A_from_the_start_A": 0.07, "guest's_Bader_charge_e": -0.62}}], "the_boundary": {"about": "In r²SCAN, for the clean boundary in the periodic bicrystal. A bond joins unlike atoms within 3.1 Å. An atom is disturbed if its neighbours lie, as a root mean square, over a tenth of the shortest bond from their places in either grain.", "lattice_constants_A": [2.864, 2.864, 2.864], "energy_J_m2": 0.427, "excess_volume_A3_per_A2": 0.12, "repeat's_area_A2": 20.1, "the_boundary's_plane_is": "a mirror", "disturbed_atoms_per_nm2": 29.9, "net_bonds_missing_per_nm2": 10.0, "shortest_distances_A": {"bicrystal": {"Al–Al": 2.61, "Al–Ni": 2.43, "Ni–Ni": 2.52}, "bulk": {"Al–Al": 2.86, "Al–Ni": 2.48, "Ni–Ni": 2.86}}}, "structure_at_4.98_guests_per_nm2": {"guest's_place_among_the_atoms_between_counted_from_0": 18, "repeat_in_the_plane_A": [[4.05, 0.0, 0.0], [0.0, 4.9602, 0.0]], "lower_crystal": {"fills_the_heights_below_A": 2.977, "vectors_A": [[4.05, 0.0, 0.0], [0.0, 4.9602, 0.0], [-2.025, 1.6534, 1.1691]], "atoms_A": [["Ni", 1.012, 3.313, 3.562], ["Al", 1.012, 4.139, 5.9]]}, "atoms_between_A": [["Al", 1.012, 0.831, 3.562], ["Ni", 1.012, 3.309, 3.567], ["Al", 3.037, 2.488, 4.735], ["Ni", 3.037, 0.01, 4.722], ["Al", 1.012, 4.138, 5.902], ["Ni", 1.012, 1.661, 5.897], ["Al", 3.037, 0.823, 7.062], ["Ni", 3.037, 3.298, 7.08], ["Ni", 1.012, 0.005, 8.231], ["Al", 1.012, 2.488, 8.255], ["Ni", 3.037, 1.629, 9.395], ["Al", 3.037, 4.127, 9.399], ["Al", 1.012, 0.846, 10.583], ["Ni", 1.012, 3.34, 10.646], ["Al", 3.037, 2.461, 11.661], ["Ni", 3.037, 0.05, 11.678], ["Al", 1.012, 4.15, 13.005], ["Ni", 1.012, 1.686, 13.005], ["H", 3.037, 4.154, 13.005], ["Ni", 3.037, 0.05, 14.332], ["Al", 3.037, 2.461, 14.349], ["Ni", 1.012, 3.34, 15.364], ["Al", 1.012, 0.845, 15.427], ["Al", 3.037, 4.126, 16.611], ["Ni", 3.037, 1.628, 16.615], ["Al", 1.012, 2.487, 17.755], ["Ni", 1.012, 0.004, 17.779], ["Ni", 3.037, 3.297, 18.929], ["Al", 3.037, 0.822, 18.948], ["Al", 1.012, 4.136, 20.108], ["Ni", 1.012, 1.66, 20.113], ["Al", 3.037, 2.487, 21.275], ["Ni", 3.037, 0.008, 21.288], ["Al", 1.012, 0.829, 22.448], ["Ni", 1.012, 3.307, 22.443]], "upper_crystal": {"fills_the_heights_above_A": 23.032, "vectors_A": [[-4.05, 0.0, 0.0], [0.0, -4.9602, 0.0], [2.025, -1.6534, 1.1691]], "atoms_A": [["Ni", 1.012, 4.964, 17.771], ["Al", 1.012, 4.138, 20.11]]}}, "run_times": ["r²SCAN relaxation between two leads, in our DFT code, 4 runs (58 to 233 atoms): 8 to 25 s each on one H200.", "r²SCAN relaxation of a bicrystal and its third vector, in our DFT code, 4 runs (88 to 177 atoms): 9 to 15 s each on one H200.", "r²SCAN transmission in our DFT code, 4 runs (86 to 345 atoms): 109 to 3,128 s each on one H200.", "PBEsol transmission in our DFT code, 4 runs (86 to 345 atoms): 82 to 3,280 s each on one H200.", "LAK transmission in our DFT code, 4 runs (86 to 345 atoms): 92 to 4,215 s each on one H200.", "r²SCAN relaxation of a bicrystal and its third vector, in our DFT code, 2 runs (44 to 45 atoms): 19 to 40 s each on 16 vCPUs (AMD EPYC)."]}